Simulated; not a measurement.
{"series": "Ir(CH2CHCHCH2)(Cp)* → Ir(CH2CHCCH2)(Cp)* + H* (Cp is cyclopentadienyl, C5H5), on the clean faces of conductors", "what_changes": "the face", "about": "These values are gathered from the members' own records, and the series may have further members that aren't given here. A pair of members is compared in the methods that have both. The methods disagree on it if two put it in opposite orders, each by more than any stated margin, and it's otherwise too close to tell if one is within that margin. Signs are counted likewise. A percentage is null where the mean size is within the margin. Agreement between methods doesn't show that they're right.", "quantities": [{"quantity": "the reaction's energy, in eV", "methods_and_checks": ["Plane-wave PAW DFT. rev-vdW-DF2 made the structures and vibrations, from starts that learned potentials proposed, and r²SCAN+rVV10, optB88-vdW and RPBE are single points on those structures. optB88-vdW is close kin to rev-vdW-DF2, so their agreement shows little, and RPBE has no dispersion, so it binds large fragments too weakly. A star marks what is adsorbed. Each fragment is alone in its cell on a clean face, where a film that grows is crowded and rough. Energies are electronic, with no zero-point energy unless they say so. Against 9 binding energies of H, O and small molecules on Ru, Rh and Ir, derived from measurements, the mean absolute error was 0.33 eV (29% of the mean size) in rev-vdW-DF2, 0.49 (43%) in r²SCAN+rVV10, 0.33 (29%) in optB88-vdW and 0.29 (25%) in RPBE. In rev-vdW-DF2, all of them were too strong. RPBE's error is mostly that of NH₃ and two alkanes, which it binds too weakly or not at all. In rev-vdW-DF2, 7 differences between them of over 0.2 eV (0.61 on average) were 25% off, and 100% had the right sign. So rev-vdW-DF2 missed our pass mark (0.2 eV and 25%, with differences under 50% off and 85% right in sign). Trends between faces are barely tested. No measured case had a halogen, a precursor or a large ligand, or was on Mo or a compound. In all 26 whole reactions that were checked against tabulated enthalpies (of metal halides, carbonyls and RuO₄), all four methods put the way from the gaseous precursor to the film too far uphill, by a mean 1.6 to 1.9 eV a molecule (47% to 57% of the mean size). Their spread doesn't show this error, and how it's shared among the steps is unknown."], "members": [{"member": "Ir(111)", "note": "Ir(CH2CHCHCH2)(Cp)* is taken as it lands from the gas, with no full bond from its Ir to the slab. A form with one may be much lower, and may be the one in which it lands on another face.", "rev-vdW-DF2": -3.19, "r²SCAN+rVV10": -3.46, "optB88-vdW": -3.02, "RPBE": -2.21}, {"member": "Ir(211)", "rev-vdW-DF2": -1.29, "r²SCAN+rVV10": -1.39, "optB88-vdW": -1.24, "RPBE": -1.4}], "agreement": {"margin": 0.05, "all methods but RPBE": {"on_each_member's_sign": {"agree": 2, "disagree": 0}, "on_each_pair's_order": {"agree": 1, "disagree": 0}}, "all methods": {"on_each_member's_sign": {"agree": 2, "disagree": 0}, "on_each_pair's_order": {"agree": 1, "disagree": 0}}, "r²SCAN+rVV10 against rev-vdW-DF2": {"on_each_member's_sign": {"agree": 2, "disagree": 0}, "on_each_pair's_order": {"agree": 1, "disagree": 0}, "mean_difference": -0.185, "mean_absolute_difference_as_percent_of_the_mean_size": 8.3, "mean_absolute_difference_in_changes_between_members_as_percent_of_their_mean_size": 8.9}, "optB88-vdW against rev-vdW-DF2": {"on_each_member's_sign": {"agree": 2, "disagree": 0}, "on_each_pair's_order": {"agree": 1, "disagree": 0}, "mean_difference": 0.11, "mean_absolute_difference_as_percent_of_the_mean_size": 4.9, "mean_absolute_difference_in_changes_between_members_as_percent_of_their_mean_size": 6.3}, "RPBE against rev-vdW-DF2": {"on_each_member's_sign": {"agree": 2, "disagree": 0}, "on_each_pair's_order": {"agree": 1, "disagree": 0}, "mean_difference": 0.435, "mean_absolute_difference_as_percent_of_the_mean_size": 24.3, "mean_absolute_difference_in_changes_between_members_as_percent_of_their_mean_size": 57.4}}}, {"quantity": "the barrier, as the rise from the reactants to the highest of them, the top and the products, in eV", "methods_and_checks": ["Plane-wave PAW DFT. rev-vdW-DF2 made the structures and vibrations, from starts that learned potentials proposed, and r²SCAN+rVV10, optB88-vdW and RPBE are single points on those structures. optB88-vdW is close kin to rev-vdW-DF2, so their agreement shows little, and RPBE has no dispersion, so it binds large fragments too weakly. A star marks what is adsorbed. Each fragment is alone in its cell on a clean face, where a film that grows is crowded and rough. Energies are electronic, with no zero-point energy unless they say so. Against 15 barriers of small molecules on Ru, Rh, Ir and NiAl, derived from measurements (three are those of functionals that match molecular beams, one of them RPBE), the mean absolute error was 0.41 eV (46% of the mean size) in rev-vdW-DF2, 0.50 (55%) in r²SCAN+rVV10, 0.35 (39%) in optB88-vdW and 0.16 (18%) in RPBE. On average rev-vdW-DF2 put the 7 from the gas 0.56 eV (77%) too low, the 5 splittings on the surface 0.29 eV (31%) too low and the 3 recombinations 0.28 eV (22%) too high. In rev-vdW-DF2, 29 differences between them of over 0.2 eV (0.87 on average) were 58% off, and 86% had the right sign. So rev-vdW-DF2 missed our pass mark (0.2 eV and 25%, with differences under 50% off and 85% right in sign). RPBE met it. Trends between faces are barely tested. No measured case had a halogen, a precursor or a large ligand, or was on Mo or a silicide. In all 26 whole reactions that were checked against tabulated enthalpies (of metal halides, carbonyls and RuO₄), all four methods put the way from the gaseous precursor to the film too far uphill, by a mean 1.6 to 1.9 eV a molecule (47% to 57% of the mean size). Their spread doesn't show this error, and how it's shared among the steps is unknown."], "members": [{"member": "Ir(111)", "note": "Ir(CH2CHCHCH2)(Cp)* is taken as it lands from the gas, with no full bond from its Ir to the slab. A form with one may be much lower, and may be the one in which it lands on another face.", "rev-vdW-DF2": 0.28, "r²SCAN+rVV10": 0.29, "optB88-vdW": 0.33, "RPBE": 0.42}, {"member": "Ir(211)", "rev-vdW-DF2": 0.28, "r²SCAN+rVV10": 0.33, "optB88-vdW": 0.25, "RPBE": 0.28}], "agreement": {"margin": 0.05, "all methods but RPBE": {"on_each_member's_sign": {"agree": 2, "disagree": 0}, "on_each_pair's_order": {"agree": 0, "disagree": 0, "too_close_to_tell": 1}}, "all methods": {"on_each_member's_sign": {"agree": 2, "disagree": 0}, "on_each_pair's_order": {"agree": 0, "disagree": 0, "too_close_to_tell": 1}}, "r²SCAN+rVV10 against rev-vdW-DF2": {"on_each_member's_sign": {"agree": 2, "disagree": 0}, "on_each_pair's_order": {"agree": 0, "disagree": 0, "too_close_to_tell": 1}, "mean_difference": 0.03, "mean_absolute_difference_as_percent_of_the_mean_size": 10.7, "mean_absolute_difference_in_changes_between_members_as_percent_of_their_mean_size": null}, "optB88-vdW against rev-vdW-DF2": {"on_each_member's_sign": {"agree": 2, "disagree": 0}, "on_each_pair's_order": {"agree": 0, "disagree": 0, "too_close_to_tell": 1}, "mean_difference": 0.01, "mean_absolute_difference_as_percent_of_the_mean_size": 14.3, "mean_absolute_difference_in_changes_between_members_as_percent_of_their_mean_size": null}, "RPBE against rev-vdW-DF2": {"on_each_member's_sign": {"agree": 2, "disagree": 0}, "on_each_pair's_order": {"agree": 0, "disagree": 0, "too_close_to_tell": 1}, "mean_difference": 0.07, "mean_absolute_difference_as_percent_of_the_mean_size": 25.0, "mean_absolute_difference_in_changes_between_members_as_percent_of_their_mean_size": null}}}]}